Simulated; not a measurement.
{"material": "monolayer WSe₂ on Sn(100)", "family": "contacts to monolayer semiconductors", "design": {"channel": "WSe2", "contact": "Sn", "face": null}, "system": "monolayer WSe₂ on Sn(100)", "channel": "WSe₂", "contact": "Sn", "contact_structure": "white tin", "contact_face": "(100)", "method": "One unstrained sheet on a slab of the contact, relaxed in r²SCAN+rVV10 by our DFT code, with 0.1 eV of Gaussian smearing, from a structure that the learned potential PET-MAD had chosen and relaxed. The free sheet's HSE06 band edges, with spin–orbit shifts from r²SCAN in VASP, are placed by the electrostatic potential at the sheet's innermost atoms. The values are the cells' weighted mean.", "check_against_measurements": {"summary": "Against published spectra of 18 monolayers on clean conductors (such as those of Bruix et al.), hole barriers were 0.20 eV off (root mean square, and 0.64 at worst), and the change from one channel to another 0.13 eV off, while three monolayer transistors' electron barriers (Xing et al. and Liu et al.) were 0.16 to 0.63 eV under the calculated ones. The change from one contact to another is much less sure: in those spectra it was 0.23 eV off, no better than predicting no change (0.20), and in devices, mostly of thicker flakes that were calculated as one sheet, it was 0.34 eV off against 0.42, a gain that rests on one laboratory's series, with only 5 of 14 large calculated changes measured at half their size or more. One more measured contact gave no result, as its relaxation didn't settle. A later comparison, with one spectrum each of MoSSe, WSSe, PtTe₂, phosphorene, arsenene and PbI₂ (such as that of Sakano et al.), was worse: their hole barriers were 0.38 eV off (0.73 for phosphorene), and a change of channel 0.41 eV, against 0.73 for predicting none. Beyond those, only the dichalcogenides of Mo and W, PtSe₂, InSe and GaSe were compared. The other properties, the metallic compounds and most of the other contacts weren't.", "properties": {"electron barrier": {"bar": "missed, with an error of 0.23 eV in a change of contact in spectra, against 0.20 for predicting no change, though it met the bar in devices and, over all the spectra, for a change of channel", "least_change_taken_as_resolved": "0.45 eV"}, "hole barrier": {"bar": "missed, with an error of 0.23 eV in a change of contact in spectra, against 0.20 for predicting no change, though it met the bar in devices and, over all the spectra, for a change of channel", "least_change_taken_as_resolved": "0.45 eV"}}, "failed": {"a barrier's change between two contacts, against spectra": "an error in a change of 0.23 eV, against a bar of 0.40 and 0.20 for predicting no change, though it beat that against devices"}}, "limits": "This is an ideal, clean and static contact to an undoped sheet, unlike a metal that is evaporated straight onto one. The free sheet's edges are moved rigidly, which leaves out the contact's screening of the gap and the mixing of their states. Barriers read from transistors can be far lower. Only pure Fe, Co and Ni have spin, and no charge density wave is looked for, though a contact's free top layer can relax into one. The sheet can shift one thin slab's work function by up to about 0.3 eV.", "definitions": "The electron barrier is the sheet's conduction edge less the Fermi level, and the hole barrier the Fermi level less its valence edge. The spacing is between the two facing planes of atoms. The work of separation parts the two without letting either relax.", "free_sheet": {"structure": "2H", "lattice_A": [3.299, 3.299], "ionisation_energy_eV": 5.229, "electron_affinity_eV": 3.48}, "values": {"electron_barrier_eV": 0.868, "hole_barrier_eV": 0.881, "work_function_of_slab_underside_eV": 4.238, "vacuum_level_change_on_adding_sheet_eV": 0.124, "rigid_work_of_separation_J_per_m2": 0.388, "spacing_between_outer_planes_A": 3.408}, "cells": [{"contact_thickness": "4 planes", "contact_strains": [0.0418, -0.0237], "area_A2": 37.7, "weight": 0.5, "values": {"electron_barrier_eV": 0.902, "hole_barrier_eV": 0.847, "work_function_of_slab_underside_eV": 4.254, "vacuum_level_change_on_adding_sheet_eV": 0.143, "rigid_work_of_separation_J_per_m2": 0.392, "spacing_between_outer_planes_A": 3.424}, "largest_force_eV_per_A": 0.016, "structure_from_learned_potential": {"cell_A": [[6.598, 0.0, 0.0], [-3.299, 5.714, 0.0], [0.0, 0.0, 29.438]], "symbols": ["W", "Se", "Se", "W", "Se", "Se", "W", "Se", "Se", "W", "Se", "Se", "Sn", "Sn", "Sn", "Sn", "Sn", "Sn", "Sn", "Sn", "Sn", "Sn", "Sn", "Sn", "Sn", "Sn", "Sn", "Sn"], "positions_A": [[0.106, 1.272, 20.772], [0.106, 3.175, 22.438], [0.108, 3.174, 19.108], [-1.544, 4.128, 20.771], [-1.544, 6.032, 22.438], [-1.541, 6.03, 19.108], [3.403, 1.273, 20.771], [3.404, 3.177, 22.438], [3.404, 3.178, 19.109], [1.754, 4.13, 20.771], [1.754, 6.033, 22.438], [1.755, 6.035, 19.109], [-1.567, 2.728, 15.675], [0.083, -0.129, 15.675], [1.99, 2.278, 15.677], [0.34, 5.135, 15.677], [3.298, 0.001, 12.768], [1.648, 2.858, 12.768], [-2.887, 5.001, 12.767], [-1.238, 2.144, 12.767], [4.946, 2.859, 9.875], [6.596, 0.002, 9.875], [2.06, 2.145, 9.874], [0.411, 5.002, 9.874], [3.296, 0.004, 7.001], [1.647, 2.86, 7.001], [3.709, 5.003, 7.0], [5.358, 2.146, 7.0]]}, "structure_after_dft": {"cell_A": [[6.598, 0.0, 0.0], [-3.299, 5.714, 0.0], [0.0, 0.0, 29.438]], "symbols": ["W", "Se", "Se", "W", "Se", "Se", "W", "Se", "Se", "W", "Se", "Se", "Sn", "Sn", "Sn", "Sn", "Sn", "Sn", "Sn", "Sn", "Sn", "Sn", "Sn", "Sn", "Sn", "Sn", "Sn", "Sn"], "positions_A": [[0.112, 1.277, 20.756], [0.112, 3.182, 22.422], [0.112, 3.181, 19.088], [-1.537, 4.134, 20.756], [-1.538, 6.039, 22.422], [-1.537, 6.038, 19.088], [3.409, 1.28, 20.756], [3.409, 3.184, 22.422], [3.409, 3.184, 19.089], [1.76, 4.136, 20.756], [1.76, 6.041, 22.422], [1.759, 6.041, 19.089], [-1.59, 2.73, 15.664], [0.059, -0.127, 15.664], [1.989, 2.248, 15.664], [0.34, 5.105, 15.664], [3.298, 0.001, 12.778], [1.648, 2.858, 12.778], [-2.887, 5.001, 12.778], [-1.238, 2.144, 12.778], [4.946, 2.859, 9.886], [6.596, 0.002, 9.886], [2.06, 2.145, 9.885], [0.411, 5.002, 9.885], [3.296, 0.004, 7.042], [1.647, 2.86, 7.042], [3.709, 5.003, 7.041], [5.358, 2.146, 7.041]]}}, {"contact_thickness": "5 planes", "contact_strains": [0.0418, -0.0237], "area_A2": 37.7, "weight": 0.5, "values": {"electron_barrier_eV": 0.834, "hole_barrier_eV": 0.915, "work_function_of_slab_underside_eV": 4.223, "vacuum_level_change_on_adding_sheet_eV": 0.104, "rigid_work_of_separation_J_per_m2": 0.385, "spacing_between_outer_planes_A": 3.393}, "largest_force_eV_per_A": 0.004, "structure_from_learned_potential": {"cell_A": [[6.598, 0.0, 0.0], [-3.299, 5.714, 0.0], [0.0, 0.0, 32.36]], "symbols": ["W", "Se", "Se", "W", "Se", "Se", "W", "Se", "Se", "W", "Se", "Se", "Sn", "Sn", "Sn", "Sn", "Sn", "Sn", "Sn", "Sn", "Sn", "Sn", "Sn", "Sn", "Sn", "Sn", "Sn", "Sn", "Sn", "Sn", "Sn", "Sn"], "positions_A": [[0.112, 1.27, 23.693], [0.112, 3.174, 25.36], [0.114, 3.172, 22.03], [-1.537, 4.127, 23.693], [-1.537, 6.031, 25.36], [-1.535, 6.029, 22.03], [3.409, 1.272, 23.693], [3.41, 3.176, 25.359], [3.41, 3.177, 22.031], [1.76, 4.129, 23.693], [1.76, 6.032, 25.359], [1.761, 6.034, 22.031], [-1.566, 2.725, 18.596], [0.084, -0.132, 18.596], [1.984, 2.287, 18.599], [0.335, 5.144, 18.599], [3.298, 0.001, 15.687], [1.648, 2.858, 15.687], [-2.887, 5.001, 15.686], [-1.238, 2.144, 15.686], [4.946, 2.859, 12.789], [6.596, 0.002, 12.789], [2.06, 2.145, 12.788], [0.411, 5.002, 12.788], [3.296, 0.004, 9.874], [1.647, 2.86, 9.874], [3.709, 5.003, 9.873], [5.358, 2.146, 9.873], [4.944, 2.862, 7.001], [6.594, 0.005, 7.001], [2.058, 2.148, 7.0], [0.409, 5.005, 7.0]]}, "structure_after_dft": {"cell_A": [[6.598, 0.0, 0.0], [-3.299, 5.714, 0.0], [0.0, 0.0, 32.36]], "symbols": ["W", "Se", "Se", "W", "Se", "Se", "W", "Se", "Se", "W", "Se", "Se", "Sn", "Sn", "Sn", "Sn", "Sn", "Sn", "Sn", "Sn", "Sn", "Sn", "Sn", "Sn", "Sn", "Sn", "Sn", "Sn", "Sn", "Sn", "Sn", "Sn"], "positions_A": [[0.12, 1.282, 23.634], [0.12, 3.187, 25.3], [0.12, 3.185, 21.965], [-1.529, 4.139, 23.634], [-1.53, 6.044, 25.3], [-1.53, 6.042, 21.965], [3.417, 1.284, 23.634], [3.418, 3.188, 25.3], [3.417, 3.188, 21.967], [1.768, 4.14, 23.634], [1.768, 6.045, 25.3], [1.768, 6.045, 21.967], [-1.597, 2.74, 18.574], [0.053, -0.117, 18.574], [1.998, 2.237, 18.573], [0.349, 5.094, 18.573], [3.298, 0.001, 15.689], [1.648, 2.858, 15.689], [-2.887, 5.001, 15.688], [-1.238, 2.144, 15.688], [4.946, 2.859, 12.825], [6.596, 0.002, 12.825], [2.06, 2.145, 12.824], [0.411, 5.002, 12.824], [3.296, 0.004, 9.944], [1.647, 2.86, 9.944], [3.709, 5.003, 9.943], [5.358, 2.146, 9.943], [4.944, 2.862, 7.099], [6.594, 0.005, 7.099], [2.058, 2.148, 7.099], [0.409, 5.005, 7.099]]}}], "run_times": ["starting structure from the learned potential PET-MAD, 2 runs (28 to 32 atoms): 25 to 28 s each on 16 vCPUs (AMD EPYC).", "r²SCAN+rVV10 relaxation in our DFT code, 2 runs (28 to 32 atoms): 121 to 140 s each on 16 vCPUs (AMD EPYC).", "r²SCAN+rVV10 single point in our DFT code, 2 runs (28 to 32 atoms): 53 to 293 s each on 16 vCPUs (AMD EPYC, Intel Xeon).", "r²SCAN+rVV10 single points on the whole and its two parts in our DFT code (28 atoms): 219 s on 16 vCPUs (Intel Xeon).", "r²SCAN+rVV10 single points on the whole and its two parts in our DFT code (32 atoms): 44 s on 16 vCPUs (AMD EPYC)."]}